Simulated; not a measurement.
{"formula": "Rb5InI6", "space_group": "C2/m", "property": "electric field gradients and quadrupole couplings", "method": {"name": "r²SCAN+rVV10", "program": "dft", "known_error": "In our tests on 74 crystals, 83 quadrupole couplings of various elements lay typically 10% from the measured ones, and within 25% four times in five, though small ones can be far off."}, "notes": ["The gradients are for atoms at rest. Vzz is the tensor's principal value of largest size. A coupling is the size of eQVzz/h, for the isotope's tabulated quadrupole moment Q (Stone, IAEA, INDC(NDS)-0833, 2021). A site's number counts its element's sites in the structure's order.", "Spin–orbit coupling is left out, which can move the gradients at and beside In and I. In our tests it moved some heavy elements' by next to nothing, and Bi's in Bi₂Se₃ by over half.", "The remaining notes are on the crystal's structure and ground state.", "The gap of a halide in r²SCAN+rVV10 is typically 25 to 35% too narrow, by our tests."], "caution": "Some of these results are doubtful; see the notes after them.", "structure": {"cell": {"a": 8.863, "b": 15.356, "c": 8.867, "beta": 109.48}, "sites": [["Rb", "2a", 0, 0, 0], ["Rb", "4g", 0, 0.3315, 0], ["Rb", "4h", 0, 0.1661, 0.5], ["In", "2d", 0, 0.5, 0.5], ["I", "4i", 0.2572, 0, 0.746], ["I", "8j", 0.2441, 0.3373, 0.7447]], "relaxed_in": "r²SCAN+rVV10", "starting_structure": "a calculated one from the Alexandria database"}, "values": {"sites": {"Rb1": {"Vzz_1e21_V_per_m2": -0.86, "asymmetry": 0.87, "isotope": "87Rb", "quadrupole_coupling_size_MHz": 2.78, "highest_NQR_line_MHz": 1.56}, "Rb2": {"Vzz_1e21_V_per_m2": -0.51, "asymmetry": 0.4, "isotope": "87Rb", "quadrupole_coupling_size_MHz": 1.66, "highest_NQR_line_MHz": 0.851}, "Rb3": {"Vzz_1e21_V_per_m2": 0.41, "asymmetry": 0.03, "isotope": "87Rb", "quadrupole_coupling_size_MHz": 1.34, "highest_NQR_line_MHz": 0.668}, "In": {"Vzz_1e21_V_per_m2": -0.071, "asymmetry": 0.22, "isotope": "115In", "quadrupole_coupling_size_MHz": 1.32, "highest_NQR_line_MHz": 0.219}, "I1": {"Vzz_1e21_V_per_m2": 5.64, "asymmetry": 0.16, "Vzz_axis": "along its bonds to In and Rb", "isotope": "127I", "quadrupole_coupling_size_MHz": 93.8, "highest_NQR_line_MHz": 28.0}, "I2": {"Vzz_1e21_V_per_m2": 5.57, "asymmetry": 0.09, "Vzz_axis": "along its bonds to In and Rb", "isotope": "127I", "quadrupole_coupling_size_MHz": 92.7, "highest_NQR_line_MHz": 27.8}}}, "ground_state": {"method": "r²SCAN+rVV10", "program": "dft", "energy_above_hull_meV_per_atom": 15, "magnetic_order": "none"}, "notes_on_the_results": {"notes": ["By Löwdin's projections, I1's p orbital along the axis of Vzz holds 1.84 electrons, and the two across it 1.91 each on average; I2's p orbital along the axis of Vzz holds 1.84 electrons, and the two across it 1.91 each on average. These counts move charge from anions to cations, so they compare only between sites with like neighbours, and to about 0.03 electron. In our tests an imbalance of under 0.2 electron followed the gradient poorly.", "Where the asymmetry is near 1, Vzz's sign and axis say little."]}, "run_times": {"this_property": ["r²SCAN+rVV10 single point with electric field gradients (12 atoms, 80 k-points): 12 s on 16 vCPUs (Intel Xeon).", "r²SCAN+rVV10 single point (12 atoms, 80 k-points): 22 s on 16 vCPUs (Intel Xeon).", "Together these used 9.1 vCPU-minutes."]}}